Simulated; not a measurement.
{"formula": "Ba3In2O6", "space_group": "I4/mmm", "property": "relaxed structure and formation energy", "method": {"name": "r²SCAN", "program": "dft", "known_error": "On oxides and halides in our tests, it missed measured formation enthalpies by 0.07 eV per atom and volumes by 1% on average. Its competing phases and elements may have used one too. Put on one zero, their energies agreed within 0.13 meV per atom in nine of ten, but about one magnetic run in fifty ended in another state."}, "notes": ["A learned potential took the relaxation's first steps, and DFT finished it. No distortion of lower symmetry was looked for, except any that an order of spins or orbitals brings, so the crystal may be unstable against one.", "The hull is built from a list of measured and predicted phases of these elements, in the same method. Most of those were relaxed by a learned potential and then loosely by DFT, which in a few left the potential's cell as it was.", "A label such as Ba1 counts that element's sites, in the structure's order.", "The formation energy is relative to bcc Ba, tetragonal In and O₂ molecules.", "Our list of phases has no other structure of this formula, so none was compared.", "The gap of an oxide of Zn, Cd, In or tetravalent Sn in r²SCAN is often half the real one."], "values": {"formation_energy_eV_per_atom": -2.413, "energy_above_hull_meV_per_atom": 0, "cohesive_energy_eV_per_atom": 4.95, "band_gap_eV": 1.36, "gap_is_direct": false, "least_direct_gap_eV": 1.96, "density_g_per_cm3": 6.41, "volume_Å3_per_atom": 17.38, "magnetic_order": "none", "dimensions_of_bonding": 3, "is_polar": false, "nearest_neighbours_Å": {"In–O": 2.08, "Ba–O": 2.57}, "neighbours": {"Ba1": "8 O at 2.78 Å [BaO₈ cube]", "Ba2": "9 O (1 at 2.57, 4 at 2.99 and 4 at 3.00 Å)", "In": "5 O (1 at 2.08 and 4 at 2.14 Å) [InO₅ square pyramid]", "O1": "1 In at 2.08 Å and 5 Ba (1 at 2.57 and 4 at 2.99 Å)", "O2": "2 In at 2.14 Å (159° apart) and 4 Ba (2 at 2.78 and 2 at 3.00 Å)"}, "shortest_distances_of_other_pairs_Å": {"Ba–In": 3.45, "Ba–Ba": 3.96}, "lowest_mixture_of_other_formulas": [{"formula": "Ba2In2O5", "space_group": "Ima2", "share_of_atoms": 0.818, "formation_energy_eV_per_atom": -2.317, "structure_is_from": "the Materials Project"}, {"formula": "BaO", "space_group": "Fm-3m", "share_of_atoms": 0.182, "formation_energy_eV_per_atom": -2.759, "structure_is_from": "the Materials Project"}], "energy_above_that_mixture_meV_per_atom": -16}, "measured": ["Measured at an unlisted temperature: a = 4.187 Å and c = 21.704 Å (Mader and Müller-Buschbaum, Zeitschrift für anorganische und allgemeine Chemie, 1988; COD 2002418). The relaxed volume is 0.5% larger. In the measured cell, the relaxed fractional coordinates put every atom within 0.04 Å of its measured place.", "Measured: band gap 2.8 eV (tetragonal, powder).", "Measured: volume 17.33 Å³/atom (diffraction).", "Measured: volume 17.29 Å³/atom (diffraction)."], "structure": {"cell": {"a": 4.203, "c": 21.653}, "sites": [["Ba", "2a", 0, 0, 0], ["Ba", "4e", 0, 0, 0.1831], ["In", "4e", 0, 0, 0.3977], ["O", "4e", 0, 0, 0.3016], ["O", "8g", 0, 0.5, 0.084]], "relaxed_in": "r²SCAN", "before_relaxation": {"source": "a measured one from the Crystallography Open Database", "space_group": "I4/mmm", "cell": {"a": 4.187, "c": 21.704}, "sites": [["Ba", "2a", 0, 0, 0], ["Ba", "4e", 0, 0, 0.1833], ["In", "4e", 0, 0, 0.3981], ["O", "4e", 0, 0, 0.3], ["O", "8g", 0, 0.5, 0.084]]}}, "notes_on_the_results": {"notes": ["Through its 8 O, Ba1 shares faces with 2 Ba, edges with 4 Ba and 8 In, and corners with 8 Ba. Through its 9 O, Ba2 shares faces with 5 Ba and 4 In, edges with 4 Ba, and corners with 8 Ba and 1 In. Through its 5 O, In shares faces with 4 Ba, edges with 4 Ba, and corners with 1 Ba and 4 In (In–O–In 159°).", "The relaxed crystal is itself among the listed phases, one from the Materials Project, and the Materials Project or the COD lists a sample in its space group.", "No moments survive from a start with parallel spins.", "The band gap is indirect, from the zone-boundary point k = (0.5, 0.5, 0) to Γ. The least direct gap lies at Γ. Here k is in the reciprocal axes of the conventional cell."]}, "run_times": {"relaxation_and_ground_state": ["r²SCAN single point, 2 runs (11 atoms): 9 s (243 k-points) and 10 s (64 k-points, spin-polarised) on 4 vCPUs (AMD EPYC).", "r²SCAN relaxation (11 atoms, 64 k-points, 4 steps): 9 s on 4 vCPUs (AMD EPYC).", "r²SCAN single point with band energies, 2 runs (11 atoms, 64 k-points): 8 s (bands at 14 k-points) and 12 s (bands at 52 k-points) on 4 vCPUs (AMD EPYC).", "Together these used 3.2 vCPU-minutes."]}}